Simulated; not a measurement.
{"formula": "SrMnAl4", "space_group": "Pmma", "property": "magnetic moments under pressure", "method": {"name": "r²SCAN, from cells of slightly less and more volume with the shape and atoms relaxed, at 0 K", "program": "dft", "known_error": "In our tests of r²SCAN on three strongly magnetic metals, the net moment's fall with pressure was within 12% of the measured one in two of them, but three times too small in YFe₂, and in 29 crystals whose d ln m/d ln V was 1 or more, another meta-GGA found no magnetic order in half, and typically differed by a factor of two in the rest."}, "notes": ["The remaining notes are on the crystal's structure and ground state.", "r²SCAN can give a metal moments that are too large, or that the real one lacks, and can choose the wrong order."], "values": {"log_moment_slope_with_log_volume": 0.79, "hydrostatic_bulk_modulus_GPa": 50.8}, "structure": {"cell": {"a": 7.954, "b": 4.051, "c": 7.363}, "sites": [["Sr", "2e", 0.25, 0, 0.3924], ["Mn", "2e", 0.25, 0, 0.8142], ["Al", "2a", 0, 0, 0], ["Al", "2f", 0.25, 0.5, 0.0461], ["Al", "4j", 0.0628, 0.5, 0.7262]], "relaxed_in": "r²SCAN", "starting_structure": "a calculated one from the Alexandria database"}, "ground_state": {"method": "r²SCAN", "program": "dft", "energy_above_hull_meV_per_atom": 75, "magnetic_order": "ferromagnetic"}, "notes_on_the_results": {"notes": ["With 2% less and more volume (steps of 0.02 in ln V), and the shape and atoms relaxed, in the same magnetic order, the pressure changes by +1.07 and −0.96 GPa, which is a bulk modulus of 50.8 GPa. Each 1% of volume changes a by 0.23%, b by 0.18% and c by 0.58%.", "The integral of the spin density's size, which is 0.61 μB per atom, changes by −1.56% when squeezed and by +1.58% when stretched, so d ln m/d ln V is 0.79. The net moment changes by −0.019 and +0.018 μB per formula unit."]}, "run_times": {"this_property": ["r²SCAN relaxation in a fixed cell, 8 runs (12 atoms, 360 k-points, spin-polarised): from 16 s (3 steps) to 69 s (5 steps) on 16 vCPUs, summing to 5.8 min."]}}